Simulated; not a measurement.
{"formula": "YCuSi", "space_group": "P6_3/mmc", "property": "Bader charges", "method": {"name": "r²SCAN, with Bader's analysis of the density", "program": "our DFT code", "known_error": "In our tests on over 100 crystals, our DFT code's and VASP's mean charges of an element differed by 0.01 e in the median, and by about 0.3 e at most, in perchlorates, where our DFT code's match a calculation with all the electrons."}, "notes": ["A Bader charge is not an oxidation state: in a salt it's usually smaller, and in an alloy it also counts how the atoms share the space.", "Our own script averages the atoms' charges, and gives any maximum of the density on a bond between two like atoms of a non-metal or metalloid to those atoms.", "Electrons between the atoms, as in an electride, count as an atom's unless the density has a maximum there."], "structure": {"cell": {"a": 4.098, "c": 7.679}, "sites": [["Y", "2a", 0, 0, 0], ["Cu", "2c", "1/3", "2/3", 0.25], ["Si", "2d", "1/3", "2/3", 0.75]], "relaxed_in": "r²SCAN", "starting_structure": "a calculated one from the Open Quantum Materials Database"}, "values": {"mean_charges_e": {"Y": 1.75, "Cu": -0.65, "Si": -1.09}, "mean_basin_volumes_Å3": {"Y": 15.3, "Cu": 17.3, "Si": 23.2}}, "ground_state": {"method": "r²SCAN", "program": "our DFT code", "energy_above_hull_meV_per_atom": 0, "magnetic_order": "none"}, "notes_on_the_results": {"notes": ["The remaining notes are on the crystal's structure and ground state.", "The crystal's relaxation began in space group Pnma with 12 atoms in the primitive cell, and ended within 0.03 Å of the higher symmetry of space group P6_3/mmc.", "An estimate puts this formula's other structure higher. It rests on a stored DFT result in ABINIT's r²SCAN, shifted by a fit to the scale of our DFT code's r²SCAN. Only the shift depends on a structure that a learned potential relaxed."]}, "run_times": {"this_property": ["Our DFT code, r²SCAN single point with Bader charges (6 atoms, 1,008 k-points): 26 s on 4 vCPUs (Intel Xeon)."]}}